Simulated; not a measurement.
{"material": "amorphous Si₈₀La₁₅Zr₅ oxynitride with 35% N", "nominal_atomic_percent": {"La": 5.69, "N": 21.73, "O": 40.36, "Si": 30.32, "Zr": 1.9}, "how_its_cells_were_made": "The learned potential PET-MAD-S 1.6 cooled 6 melts of about 99 atoms (starting temperature 3800 to 4200 K) at 84 to 92 K/ps, with its pressure corrected to DFT's, to 45% of their starting temperature, and then to 300 K in a few ps. VASP, in r²SCAN+rVV10 without spin, then relaxed each glass's atoms and volume at 0 K. Springs kept the hot anions from pairing. So fast a quench leaves more disorder than a real glass has, and the composition may really crystallise or unmix.", "cell": "Number 6 of 6. One cell's values scatter about the glass's.", "atoms_in_the_cell": {"La": 6, "N": 22, "O": 40, "Si": 31, "Zr": 1}, "structure": {"method": "A learned potential's quench, last relaxed in r²SCAN+rVV10 by our DFT code.", "cubic_cell_side_angstrom": 10.899, "positions_angstrom": {"La": [[3.36, 8.05, 3.24], [6.2, 5.12, 3.47], [10.33, 2.18, 9.05], [4.86, 1.45, 1.38], [2.72, 9.9, 10.58], [9.62, 2.59, 5.37]], "N": [[7.47, 6.05, 8.32], [2.61, 5.34, 7.71], [10.13, 6.48, 8.47], [4.27, 6.32, 9.89], [0.46, 9.02, 6.95], [7.68, 1.23, 2.14], [7.28, 0.22, 8.13], [8.57, 6.29, 0.02], [5.03, 7.1, 7.37], [5.48, 0.81, 3.65], [0.41, 10.67, 9.35], [1.04, 3.21, 0.83], [9.13, 9.02, 8.55], [8.49, 10.3, 10.54], [10.6, 8.32, 10.68], [5.12, 0.54, 6.44], [2.73, 5.31, 1.62], [10.07, 2.57, 2.98], [7.1, 6.0, 5.55], [9.73, 1.64, 0.39], [0.48, 6.06, 0.27], [9.38, 7.91, 5.88]], "O": [[2.77, 1.35, 10.9], [0.88, 1.38, 4.61], [2.37, 10.08, 3.82], [4.25, 10.22, 1.11], [6.47, 9.17, 6.59], [3.31, 1.67, 5.01], [5.23, 5.91, 1.28], [0.82, 7.4, 4.59], [9.35, 4.02, 7.19], [6.91, 1.49, 10.52], [1.7, 3.07, 9.06], [9.06, 4.13, 9.63], [3.92, 5.67, 4.01], [6.8, 8.11, 1.12], [9.62, 5.76, 4.44], [0.48, 5.16, 2.81], [10.73, 9.93, 4.31], [0.78, 0.58, 2.13], [4.16, 9.51, 8.08], [2.14, 3.65, 3.86], [10.66, 0.9, 7.06], [6.59, 4.64, 10.53], [7.97, 7.27, 3.43], [2.36, 0.27, 7.57], [4.74, 0.83, 9.07], [5.5, 2.97, 5.54], [5.26, 4.83, 7.38], [3.74, 2.79, 7.55], [7.62, 0.45, 5.23], [2.0, 8.3, 1.29], [8.19, 3.95, 1.48], [5.53, 7.95, 3.45], [7.73, 3.22, 3.95], [6.37, 2.68, 8.12], [4.5, 3.48, 2.71], [1.46, 3.17, 6.38], [6.41, 8.73, 9.18], [3.7, 3.76, 10.72], [7.47, 9.75, 3.14], [10.56, 7.56, 2.41]], "Si": [[4.89, 1.5, 5.01], [10.07, 6.71, 10.22], [7.74, 9.75, 9.1], [10.87, 1.98, 1.62], [4.0, 5.99, 8.24], [7.07, 0.35, 3.54], [0.72, 10.61, 7.66], [2.37, 3.74, 7.66], [10.81, 6.44, 3.57], [6.72, 10.79, 6.5], [3.98, 0.22, 7.69], [10.04, 9.69, 9.9], [5.23, 3.25, 7.12], [1.09, 4.88, 1.32], [8.13, 4.66, 0.02], [8.43, 6.8, 4.96], [1.02, 10.89, 3.66], [8.27, 0.85, 0.53], [3.3, 4.51, 3.08], [2.33, 2.85, 10.61], [1.98, 2.51, 4.97], [6.41, 6.06, 7.06], [5.48, 8.62, 7.77], [6.32, 1.33, 9.0], [6.91, 8.3, 2.71], [10.87, 8.66, 5.33], [9.96, 7.97, 7.53], [3.98, 5.35, 0.38], [8.47, 2.77, 2.58], [0.56, 7.63, 1.05], [8.93, 5.2, 8.25]], "Zr": [[6.47, 6.74, 10.56]]}}, "density": {"method": "The volume that VASP's r²SCAN+rVV10 gave after the learned potential's quench.", "known_error": "It was 4% from the measured density (root mean square) in 45 oxide glasses and dense films.", "g_per_cm3": 3.52}, "thermal_conductivity": {"method": "Calculated by the harmonic theory of Allen and Feldman, in r²SCAN+rVV10 without spin, by our plane-wave PAW DFT code. That relaxed the cell's atoms again at its volume, to 0.003 eV/Å, and found its force constants by perturbation theory, at 500 eV and Γ. They were interpolated to 4×4×4 wavevectors, with the long-ranged forces of the Born charges. A mode's diffusivity sums its couplings to the others by the heat flux, and we gave that sum's delta function a Gaussian's standard deviation of 1.5 meV, which is four spacings of the lower half of the modes. The modes have Bose–Einstein statistics, and the structure is frozen at every temperature. Anharmonicity, the long free paths of sound waves, any electrons' heat and a film's interfaces are left out.", "known_error": "It usually reads low, and it failed its check on films. For about 55 bulk oxide glasses at room temperature, it gave a median 0.8 of the measured value, and 0.65 to 1.1 for eight in ten. About a quarter of those were measured as diffusivities, which we multiplied by our own heat capacities. For 19 oxide and nitride films the median was 0.8 too, but that range was 0.5 to 1.6, and it predicted the changes between one laboratory's films no better than assuming none. In–Zn and In–Ga–Zn oxides read 0.45 to 0.75, and no oxide of Hf or Zr could be checked. Other temperatures are nearly unchecked, and the cold values can be much lower still, as Si₃N₄'s was at 100 K.", "at_300_k_w_per_m_k": 0.822, "along_x_y_and_z_at_300_k_w_per_m_k": [0.744, 0.819, 0.903], "by_temperature_w_per_m_k": {"100 K": 0.358, "150 K": 0.528, "200 K": 0.656, "250 K": 0.75, "300 K": 0.822, "400 K": 0.92, "500 K": 0.98, "600 K": 1.02}}, "dielectric_response": {"method": "Perturbation theory in r²SCAN+rVV10 by our DFT code, on a shifted 2×2×2 mesh, with the ions' part from the harmonic modes at Γ. One soft mode can dominate that part in a cell.", "known_error": "These weren't themselves checked against measurements. In 356 oxide cells both constants were a median 2% above those of a method in VASP, whose static constant erred by about 25% against measured oxides. That one was 1.6 to 1.8 times too high for five of nine films with much La or Zr, and only 0.4 to 0.6 of the four highest measured constants, those of Nb₂O₅, SrTa₂O₆, LaLuO₃ and a bismuth borate.", "electronic_dielectric_constant": 3.29, "static_dielectric_constant": 9.83, "mean_born_charges_e": {"La": 4.05, "N": -2.28, "O": -1.96, "Si": 3.21, "Zr": 4.44}}, "run_times": ["r²SCAN+rVV10 relaxation, perturbation theory with a field and Allen–Feldman sums in our DFT code (100 atoms): 384 s on 16 vCPUs (AMD EPYC)."]}